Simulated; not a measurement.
{"formula": "Pb3CrO6", "space_group": "Cmc2_1", "property": "effective masses", "method": {"name": "r²SCAN+rVV10 without spin–orbit coupling or phonons, as the bare bands' conductivity masses, averaged over each edge's carriers at 300 K", "program": "The DFT code and BoltzTraP2 26.3.1", "known_error": "We have no test on bands as narrow as its holes', whose masses depend strongly on the functional, and whose real carriers often hop as small polarons, while in our tests the electrons' masses of 12 semiconductors were 8% off HSE06's."}, "notes": ["A carrier's mass is the harmonic mean over directions.", "The distance to the next band is the least at one k-point, among the states within 0.1 eV of the edge.", "Coordinates of k are in the reciprocal axes of the conventional cell.", "The remaining notes are on the crystal's structure and ground state.", "The gap in r²SCAN+rVV10 is typically 20 to 30% too narrow, by our tests."], "values": {"electron_mass_mₑ": 1.9, "electron_masses_by_direction_mₑ": {"along c": 1.5, "along a": 2.2, "along b": 2.4}, "electron_density_of_states_mass_mₑ": 2.8, "effective_density_of_conduction_states_at_300_K_per_cm3": 1.2e+20, "conduction_bottom_at": "near k = (0.71, 0, 0)", "distance_to_the_next_conduction_band_eV": 0.02, "hole_mass_mₑ": 6.2, "hole_masses_by_direction_mₑ": {"along c": 2.4, "along b": 26, "along a": 30}, "hole_density_of_states_mass_mₑ": 8.4, "effective_density_of_valence_states_at_300_K_per_cm3": 6.1e+20, "valence_top_at": "near k = (0.44, 0, 0)", "distance_to_the_next_valence_band_eV": 0.13}, "structure": {"cell": {"a": 9.213, "b": 12.202, "c": 6.003}, "sites": [["Pb", "4a", 0, 0.1005, 0], ["Pb", "8b", 0.2045, 0.4067, 0.0163], ["Cr", "4a", 0, 0.304, 0.5549], ["O", "4a", 0, 0.2845, 0.2879], ["O", "4a", 0, 0.4366, 0.6155], ["O", "8b", 0.1452, 0.2465, 0.6673], ["O", "8b", 0.1578, 0.0058, 0.2589]], "relaxed_in": "r²SCAN+rVV10", "starting_structure": "a calculated one from the Alexandria database"}, "ground_state": {"method": "r²SCAN+rVV10", "program": "dft", "energy_above_hull_meV_per_atom": 23, "magnetic_order": "none"}, "run_times": {"this_property": ["r²SCAN+rVV10 single point with band energies, 5 runs (20 atoms, 32 k-points): from 15 s (bands at 39 k-points) to 81 s (bands at 320 k-points) on 16 vCPUs (Intel Xeon), summing to 4.5 min.", "r²SCAN+rVV10 single point with band energies (20 atoms, 32 k-points, bands at 1 k-point): 20 s on 4 vCPUs (Intel Xeon).", "BoltzTraP2, band interpolation and Boltzmann transport (20 atoms, 8 bands, 364 irreducible k-points): 4 s on 4 vCPUs (AMD EPYC).", "Together these used 73 vCPU-minutes."]}}